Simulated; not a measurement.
{"material": "amorphous Ge₄₄Si₂₃Se₃₃", "nominal_atomic_percent": {"Ge": 44.0, "Se": 33.0, "Si": 23.0}, "how_its_cells_were_made": "A learned potential (a NEP) cooled 6 melts of about 100 atoms (starting temperature 1200 K) at 0.7 K/ps, under 0.3 GPa, and another, PET-MAD, annealed them. VASP, in r²SCAN+rVV10 without spin, then relaxed each glass's atoms and volume at 0 K. The melts were cooled under a load, which was chosen to bring six trial glasses near their measured densities. So fast a quench leaves more disorder than a real glass has, and the composition may really crystallise or unmix.", "cell": "Number 4 of 6. One cell's values scatter about the glass's.", "atoms_in_the_cell": {"Ge": 44, "Se": 33, "Si": 23}, "structure": {"method": "A learned potential's quench, last relaxed in r²SCAN+rVV10 by our DFT code.", "cubic_cell_side_angstrom": 13.582, "positions_angstrom": {"Ge": [[8.27, 11.7, 0.04], [5.83, 4.75, 12.59], [7.17, 10.66, 5.61], [6.58, 6.66, 11.21], [2.09, 8.84, 8.82], [3.1, 12.26, 10.11], [11.01, 3.23, 3.92], [4.92, 7.4, 9.54], [8.95, 4.66, 8.79], [6.69, 4.6, 1.42], [0.9, 2.02, 3.82], [12.03, 12.53, 3.81], [7.83, 2.63, 9.86], [8.24, 8.85, 8.71], [7.51, 0.21, 9.46], [10.02, 8.79, 4.84], [1.47, 11.91, 6.44], [10.72, 4.89, 5.68], [0.3, 7.15, 8.75], [12.34, 6.14, 10.4], [9.84, 9.93, 0.88], [9.31, 12.85, 8.24], [1.18, 11.15, 8.81], [8.73, 2.31, 3.81], [6.87, 10.15, 3.22], [5.09, 11.1, 11.03], [5.92, 9.64, 9.18], [9.92, 10.59, 8.91], [2.99, 7.95, 11.02], [8.67, 6.79, 10.02], [5.84, 2.68, 11.22], [13.13, 12.82, 9.57], [13.4, 11.48, 0.42], [4.53, 9.25, 12.53], [5.41, 11.04, 7.21], [13.54, 13.04, 11.99], [8.87, 12.35, 5.92], [0.17, 5.21, 12.2], [6.87, 12.67, 11.64], [10.85, 11.03, 5.41], [1.03, 4.95, 6.4], [3.88, 0.53, 8.69], [11.34, 4.2, 9.29], [3.7, 9.09, 1.27]], "Se": [[3.62, 8.82, 5.17], [5.91, 13.46, 7.57], [7.81, 2.52, 1.59], [1.88, 0.91, 1.95], [13.21, 9.24, 12.94], [1.77, 5.28, 8.78], [2.65, 2.28, 5.49], [8.47, 13.53, 3.88], [9.27, 1.93, 11.63], [2.31, 13.56, 11.93], [6.79, 8.43, 12.78], [1.97, 7.42, 1.21], [9.81, 13.46, 0.71], [0.21, 9.5, 3.5], [5.66, 0.86, 12.74], [6.36, 11.72, 1.5], [2.74, 11.28, 0.98], [5.13, 6.01, 7.54], [4.14, 2.75, 9.49], [0.89, 4.29, 3.05], [11.86, 2.33, 0.4], [11.84, 10.25, 7.51], [9.97, 5.57, 13.15], [3.52, 4.49, 13.02], [1.05, 3.06, 11.62], [7.52, 2.87, 5.8], [10.61, 11.13, 11.12], [0.66, 1.47, 8.43], [12.01, 6.91, 2.77], [8.11, 6.4, 2.69], [4.89, 4.83, 3.02], [13.57, 7.41, 6.21], [4.3, 12.53, 4.13]], "Si": [[2.23, 0.58, 6.94], [11.22, 11.85, 1.58], [6.05, 6.62, 3.83], [11.61, 7.01, 5.01], [12.84, 1.74, 12.02], [11.19, 2.09, 10.39], [12.29, 4.69, 2.46], [8.12, 8.59, 6.33], [12.0, 4.59, 0.18], [4.99, 8.69, 3.32], [2.33, 12.46, 2.92], [6.85, 6.62, 6.08], [11.27, 0.48, 8.64], [8.44, 4.87, 6.43], [3.57, 11.08, 5.74], [2.25, 6.39, 12.76], [0.57, 11.55, 4.18], [12.36, 4.03, 7.15], [12.35, 1.7, 6.96], [8.81, 8.77, 2.71], [12.29, 1.27, 4.61], [11.01, 9.25, 12.45], [10.5, 7.13, 11.52]]}}, "density": {"method": "The volume that VASP's r²SCAN+rVV10 gave after the learned potential's quench.", "known_error": "It was about 4% under the measured density in 32 chalcogenide glasses and films.", "g_per_cm3": 4.27}, "thermal_conductivity": {"method": "Calculated by the harmonic theory of Allen and Feldman, in r²SCAN+rVV10 without spin, by our plane-wave PAW DFT code. That relaxed the cell's atoms again at its volume, to 0.003 eV/Å, and found its force constants by perturbation theory, at 300 eV and Γ. They were interpolated to 4×4×4 wavevectors. The long-ranged forces of the Born charges are left out in this cell, where the filled and empty levels at that k-point, which may be a defect's, lie within 0.5 eV, and the levels there are smeared by 0.05 eV. A mode's diffusivity sums its couplings to the others by the heat flux, and we gave that sum's delta function a Gaussian's standard deviation of 0.57 meV, which is four spacings of the lower half of the modes. The modes have Bose–Einstein statistics, and the structure is frozen at every temperature. Anharmonicity, the long free paths of sound waves, any electrons' heat and a film's interfaces are left out.", "known_error": "It usually reads low, and it failed its check on changes. For about 35 chalcogenide glasses and films at room temperature, it gave a median of about 0.75 of the measured value, and 0.6 to 1.15 for eight in ten. Most bulk selenides read about 0.7, as did Ge₂Sb₂Te₅, the best-measured film, while one laboratory's films and two Te-rich glasses mostly read high. It followed the changes among bulk Ge–Ga–Se glasses, but among like tellurides it did worse than assuming none. Other temperatures are unchecked, and many such glasses soften or crystallise below 600 K.", "at_300_k_w_per_m_k": 0.259, "along_x_y_and_z_at_300_k_w_per_m_k": [0.235, 0.27, 0.272], "by_temperature_w_per_m_k": {"100 K": 0.218, "150 K": 0.24, "200 K": 0.251, "250 K": 0.256, "300 K": 0.259, "400 K": 0.262, "500 K": 0.264, "600 K": 0.264}}, "run_times": ["r²SCAN+rVV10 relaxation, perturbation theory and Allen–Feldman sums in our DFT code (100 atoms): 674 s on 16 vCPUs (AMD EPYC)."]}